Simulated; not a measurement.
{"formula": "TbPO4", "space_group": "I4_1/amd", "property": "the elastic constants, and the bulk, shear and Young's moduli, in HSE06", "method": {"name": "small strains in HSE06, starting from the crystal as relaxed in HSE06", "program": "dft", "run_in": "HSE06", "as_run": ["The DFT code strained the relaxed crystal in HSE06. Its stresses are corrected for a coarse k-mesh by runs of r²SCAN."], "by_quantity": ["bulk modulus: HSE06, Hill's mean"], "in_general": "The crystal is relaxed in HSE06, with D3 dispersion if its ground state is in HSE06+D3 or has layers, chains or molecules, and strained slightly along each independent direction, in its magnetic order. Each cell's atoms are relaxed on a coarse k-mesh, and r²SCAN's change of stress on a fine one corrects for that, except in magnetic, correlated or nearly gapless insulators. The moduli are Hill's means at 0 K. The DFT code relaxes the crystal and each strained cell's atoms, and gives the stresses. Our own scripts combine them and fit the constants.", "caveats": ["Our PAW files hold the 4f electrons of Tb in the core, as those of a trivalent ion, so its 4f moments and levels are left out unless a method treats that shell by name."]}, "notes": ["The DFT code strained the relaxed crystal in HSE06. Its stresses are corrected for a coarse k-mesh by runs of r²SCAN."], "caution": "Some of these results are doubtful; see the notes after them.", "values": {"bulk_modulus_in_HSE06_in_GPa": 146, "shear_modulus_in_HSE06_in_GPa": 64, "Young's_modulus_in_HSE06_in_GPa": 166}, "structure": {"origin_choice": 2, "cell": {"a": 6.943, "c": 6.032}, "sites": [["Tb", "4a", 0, 0.75, 0.125], ["P", "4b", 0, 0.25, 0.375], ["O", "16h", 0, 0.0766, 0.2162]], "relaxed_in": "HSE06", "starting_structure": "a measured one from the Crystallography Open Database"}, "notes_on_the_results": {"notes": ["Elastic constants in GPa (atoms relaxed under strains of about 1%, x along a and y in the plane of a and b): C₁₁ = 268, C₁₂ = 28.7, C₁₃ = 98.4, C₃₃ = 380, C₄₄ = 73.1, C₆₆ = 17.2.", "A polycrystal, by Hill's mean: bulk modulus 146 GPa, shear modulus 63.5 GPa, Young's modulus 166 GPa, Poisson's ratio 0.31. The crystal is so anisotropic that the mean is only a rough guide, since Reuss's and Voigt's bounds put the shear modulus between 48.3 and 78.8 GPa.", "Held at the hybrid's lattice and not its own, and with its atoms relaxed, r²SCAN gives a bulk modulus of 150 GPa and a shear modulus of 64.6 GPa."]}, "run_times": {"this_calculation": ["r²SCAN relaxation in a fixed cell for the elastic constants, 3 runs (12 atoms, 5×5×5 k-mesh): from 30 s to 45 s (both of those: 4 steps) on 4 vCPUs (AMD EPYC), summing to 2.0 min.", "r²SCAN relaxation in a fixed cell for the elastic constants, 2 runs (12 atoms, 5×5×5 k-mesh): 29 s (7 steps) and 31 s (6 steps) on 16 vCPUs (AMD EPYC).", "HSE06 relaxation in a fixed cell for the elastic constants, 4 runs (12 atoms, 3×3×3 k-mesh): from 56 s (3 steps) to 2.0 min (5 steps) on 16 vCPUs (AMD EPYC), summing to 5.5 min.", "r²SCAN single point for the elastic constants, 8 runs (12 atoms): from 5 s (3×3×3 k-mesh) to 15 s (5×5×5 k-mesh) on 4 vCPUs (AMD EPYC), summing to 68 s.", "Together these used 1.9 vCPU-hours."]}}